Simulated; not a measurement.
{"formula": "Sr3CaO4", "space_group": "Pm-3m", "property": "refractive index and optical absorption", "method": {"name": "r²SCAN by independent particles, moved to HSE06's gap, without excitons, local fields, phonons or spin–orbit coupling", "program": "dft", "known_error": "In our tests on 54 crystals with direct gaps over 1.2 eV, it missed the refractive index measured below the gap by 3% on average, while Abbe numbers were about a quarter too high, and absorption near the edge was often only half the measured."}, "notes": ["The onsets rest on HSE06's gap, which is too narrow in such oxides, and leave out excitons, which lower a real edge and so take back some of that error: little of it in MgO, and more than all of it in cubic Li₂O.", "The remaining notes are on the crystal's structure and ground state.", "The gap in r²SCAN is typically 20 to 30% too narrow, by our tests."], "caution": "The crystal's structure or ground state is in some doubt; see the notes after the results.", "structure": {"cell": {"a": 5.082}, "sites": [["Sr", "3c", 0, 0.5, 0.5], ["Ca", "1a", 0, 0, 0], ["O", "1b", 0.5, 0.5, 0.5], ["O", "3d", 0.5, 0, 0]], "relaxed_in": "r²SCAN", "starting_structure": "a calculated one from the Materials Project"}, "values": {"refractive_index_at_long_wavelengths": 1.82, "electronic_permittivity": 3.33, "refractive_index_at_589_nm": 1.86, "abbe_number": 37, "onset_of_direct_absorption_at_1_per_μm_eV": 4.95, "onset_above_band_gap_eV": 0.08, "onset_of_direct_absorption_at_10_per_μm_eV": 5.38, "direct_absorption_at_589_nm_per_μm": 0, "efficiency_of_an_ideal_solar_cell_0.5_μm_thick_by_direct_absorption_percent": 0.0}, "ground_state": {"method": "r²SCAN", "program": "dft", "energy_above_hull_meV_per_atom": 37, "magnetic_order": "none"}, "notes_on_the_results": {"notes": ["Every transition is moved up by 1.04 eV, which makes the least direct gap 4.86 eV, as in HSE06. That is also its band gap.", "The transition across r²SCAN's least direct gap, at Γ, is weak: its Kane energy 2|p|²/m is 0.22 eV, as a mean over polarisations. Several states lie at each end, and the Kane energy is summed over those at one end. The first transition at that point whose mean Kane energy is 1 eV or more lies 0.10 eV higher.", "Up to 12 eV, the mean ε₂, smoothed, has a peak of 4.3 at 9.8 eV.", "The remaining notes are on the crystal's structure and ground state.", "Another structure of this formula, one from Alexandria in space group Cmmm, lies 11 meV per atom below the crystal."]}, "run_times": {"this_property": ["HSE06 single point with band energies (8 atoms, 54 k-points, bands at 2 k-points): 7 s on 16 vCPUs (AMD EPYC).", "r²SCAN single point with independent-particle optics, 2 runs (8 atoms, 128 k-points): 4 s (1 k-point for the optics, 36 empty bands) and 23 s (48 empty bands) on 4 vCPUs (AMD EPYC).", "Together these used 3.7 vCPU-minutes."]}}